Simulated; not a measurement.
{"formula": "CsNaRuF6", "space_group": "P312", "property": "a calculation that gave no result", "of": {"calculation": "magnetocrystalline anisotropy", "settings": {"functional": "r2SCAN", "self-consistent": true}}, "method": {"name": "magnetocrystalline anisotropy, for the crystal as relaxed in r²SCAN", "program": "dft"}, "notes": ["The remaining notes are on the crystal's structure and ground state.", "r²SCAN can choose the wrong magnetic order, or give one to a crystal that really has none."], "caution": "The crystal's structure or ground state is in some doubt; see the notes after the results.", "structure": {"cell": {"a": 5.753, "c": 6.276}, "sites": [["Cs", "1a", 0, 0, 0], ["Na", "1d", "1/3", "2/3", 0.5], ["Ru", "1f", "2/3", "1/3", 0.5], ["F", "6l", 0.3962, 0.0469, 0.671]], "relaxed_in": "r²SCAN", "starting_structure": "a calculated one from the Alexandria database"}, "ground_state": {"method": "r²SCAN", "program": "dft", "energy_above_hull_meV_per_atom": 29, "magnetic_order": "ferromagnetic", "kind_of_order_is_decided_in_this_method": false}, "notes_on_the_results": {"notes": ["The anisotropy is not settled, since with spin–orbit coupling it is left with under 0.1 eV of gap. The finest k-mesh has 96 points, with a smearing of 0.05 eV.", "The remaining notes are on the crystal's structure and ground state.", "The magnetic order is undecided, since the lowest states are too close to rank with confidence.", "Without a U, the gap in r²SCAN of a compound with moments on an open d shell can be several times too narrow.", "The ground state leaves out spin–orbit coupling, which is strong on Ru, and can change or remove the moments, and with them the order and any gap."]}, "run_times": {"this_calculation": ["r²SCAN single point with force-theorem magnetic anisotropy, stopped by an error (9 atoms, 96 k-points, spin-polarised): 25 s on 16 vCPUs (Intel Xeon).", "r²SCAN single point (9 atoms, 96 k-points, spin-polarised): 27 s on 4 vCPUs (Intel Xeon).", "pymatgen, Ewald sums of magnetic dipoles: 1 s on 4 vCPUs (Intel Xeon).", "r²SCAN+SOC single point (9 atoms, 96 k-points): 84 s on 4 vCPUs (Intel Xeon).", "Together these used 14 vCPU-minutes."]}}